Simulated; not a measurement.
{"formula": "La2Hf2O5Se2", "space_group": "I4/mmm", "property": "effective masses", "method": {"name": "r²SCAN without spin–orbit coupling or phonons, as the bare bands' conductivity masses, averaged over each edge's carriers at 300 K", "program": "The DFT code and BoltzTraP2 26.3.1", "known_error": "In our tests against HSE06 with spin–orbit coupling, r²SCAN's mean masses were 8% off for the electrons of 12 semiconductors and 13% off for the holes of nine, which were mostly too light."}, "notes": ["A carrier's mass is the harmonic mean over directions.", "The distance to the next band is the least at one k-point, among the states within 0.1 eV of the edge.", "Values are capped at 50 mₑ. A heavier mass is only rough, and the interpolation's noise can make it far too light.", "Coordinates of k are in the reciprocal axes of the conventional cell.", "The remaining notes are on the crystal's structure and ground state.", "The gap in r²SCAN is typically 20 to 30% too narrow, by our tests.", "With spin–orbit coupling a gap in r²SCAN is usually too narrow, so it needn't be nearer the real one than the gap without."], "structure": {"cell": {"a": 4.061, "c": 24.788}, "sites": [["La", "4e", 0, 0, 0.3361], ["Hf", "4e", 0, 0, 0.0779], ["O", "2a", 0, 0, 0], ["O", "8g", 0, 0.5, 0.0983], ["Se", "4e", 0, 0, 0.2037]], "relaxed_in": "r²SCAN", "starting_structure": "a calculated one from the Open Quantum Materials Database"}, "values": {"electron_mass_mₑ": 0.65, "electron_masses_by_direction_mₑ": {"in the ab plane": 0.44, "along c": "over 50"}, "electron_density_of_states_mass_mₑ": 1.1, "effective_density_of_conduction_states_at_300_K_per_cm3": 3.1e+19, "conduction_bottom_at": "zone-boundary point k = (0, 0, 1)", "distance_to_the_next_conduction_band_eV": 0.44, "hole_mass_mₑ": 0.7, "hole_masses_by_direction_mₑ": {"in the ab plane": 0.47, "along c": "over 50"}, "hole_density_of_states_mass_mₑ": 2.3, "effective_density_of_valence_states_at_300_K_per_cm3": 9e+19, "valence_top_at": "zone-boundary point k = (0, 0, 1)", "distance_to_the_next_valence_band_eV": 0.0}, "ground_state": {"method": "r²SCAN", "program": "dft", "energy_above_hull_meV_per_atom": 15, "magnetic_order": "none"}, "notes_on_the_results": {"notes": ["Electrons, whose edge lies at the zone-boundary point k = (0, 0, 1): 0.44 mₑ in the ab plane and 110 along c, with a harmonic mean of 0.65. Their density-of-states mass, with all bands and valleys, is 1.15 mₑ. At the edge's own wavevector, the next band lies 0.49 eV higher. Among the states within 0.1 eV of the edge, that vertical distance falls to about 0.44 eV.", "Holes, whose edge lies at the zone-boundary point k = (0, 0, 1): 0.47 mₑ in the ab plane and over 660 along c, with a harmonic mean of 0.70. Their density-of-states mass, with all bands and valleys, is 2.34 mₑ. Two bands meet at the edge."]}, "run_times": {"this_property": ["r²SCAN single point with band energies, 3 runs (11 atoms, 49 k-points): from 9 s (bands at 1 k-point) to 22 s (bands at 85 k-points) on 4 vCPUs (AMD EPYC), summing to 45 s.", "r²SCAN single point with band energies, 4 runs (11 atoms, 49 k-points): from 12 s (bands at 145 k-points) to 18 s (bands at 320 k-points) on 16 vCPUs (AMD EPYC), summing to 58 s.", "BoltzTraP2, band interpolation and Boltzmann transport (11 atoms, 6 bands, 490 irreducible k-points): 15 s on 4 vCPUs (AMD EPYC).", "Together these used 19 vCPU-minutes."]}}